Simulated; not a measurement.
{"formula": "RbMnScSe3", "space_group": "Cmcm", "property": "effective masses", "method": {"name": "r²SCAN+rVV10 without spin–orbit coupling or phonons, as the bare bands' conductivity masses, averaged over each edge's carriers at 300 K", "program": "The DFT code and BoltzTraP2 26.3.1", "known_error": "We have no test on magnets, whose masses depend strongly on the functional."}, "notes": ["A carrier's mass is the harmonic mean over directions.", "The distance to the next band is the least at one k-point, among the states within 0.1 eV of the edge.", "The masses are averaged over magnetic domains.", "The moments are held in their order, which a real crystal may have lost at 300 K. Another order, even of nearly the same energy, can halve or double a heavy mass.", "Values are capped at 50 mₑ. A heavier mass is only rough, and the interpolation's noise can make it far too light.", "The remaining notes are on the crystal's structure and ground state.", "Without a U, the gap in r²SCAN+rVV10 of a compound with moments on an open d shell can be several times too narrow.", "r²SCAN+rVV10 can choose the wrong magnetic order, or give one to a crystal that really has none."], "values": {"electron_mass_mₑ": 1.6, "electron_masses_by_direction_mₑ": {"along c": 0.79, "along a": 1.6, "along b": "over 50"}, "electron_density_of_states_mass_mₑ": 3.3, "effective_density_of_conduction_states_at_300_K_per_cm3": 1.5e+20, "distance_to_the_next_conduction_band_of_its_spin_eV": 0.05, "hole_mass_mₑ": 2.5, "hole_masses_by_direction_mₑ": {"along b": 1.2, "along c": 3.8, "along a": 9.2}, "hole_density_of_states_mass_mₑ": 5.6, "effective_density_of_valence_states_at_300_K_per_cm3": 3.3e+20, "distance_to_the_next_valence_band_of_its_spin_eV": 0.0}, "structure": {"cell": {"a": 3.991, "b": 15.102, "c": 10.528}, "sites": [["Rb", "4c", 0, 0.2566, 0.25], ["Mn", "4c", 0, 0.5393, 0.25], ["Sc", "4a", 0, 0, 0], ["Se", "4c", 0, 0.9403, 0.25], ["Se", "8f", 0, 0.3797, 0.548]], "relaxed_in": "r²SCAN+rVV10", "starting_structure": "a calculated one, made by putting other elements into a structure from the Materials Project or the Crystallography Open Database and relaxing it with the learned potential PET-OMat"}, "ground_state": {"method": "r²SCAN+rVV10", "program": "dft", "energy_above_hull_meV_per_atom": 8, "magnetic_order": "antiferromagnetic"}, "notes_on_the_results": {"notes": ["Electrons: 0.79 mₑ along c, 1.58 along a and 70 along b, with a harmonic mean of 1.56. Their density-of-states mass, with all bands and valleys, is 3.27 mₑ. At the edge's own wavevector, the next band of its spin lies 0.12 eV higher. Among the states within 0.1 eV of the edge, that vertical distance falls to about 0.05 eV.", "The magnetic cell is twice as large as the crystal's primitive cell. That folds the bands, so the next band can be the same one, brought from another wavevector."]}, "run_times": {"this_property": ["r²SCAN+rVV10 single point with band energies, 7 runs (24 atoms, 60 k-points, spin-polarised): from 44 s (bands at 33 k-points) to 8.4 min (bands at 320 k-points) on 16 vCPUs (Intel Xeon), summing to 32 min.", "BoltzTraP2, band interpolation and Boltzmann transport (24 atoms, 24 bands, 681 irreducible k-points): 34 s on 4 vCPUs (AMD EPYC).", "Together these used 8.5 vCPU-hours."]}}